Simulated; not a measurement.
{"formula": "ZnFe2O4", "space_group": "Fd-3m", "property": "the electronic and static permittivities, Born charges and optical vibrations at Γ", "method": {"name": "the dielectric response, starting from the crystal as relaxed in r²SCAN+D3", "program": "our DFT code", "run_in": "r²SCAN+D3, with HSE06's ε∞", "as_run": ["Our DFT code calculated the vibrations at Γ and the Born charges in r²SCAN+D3, from the forces and the Berry phases with atoms moved, for the relaxed crystal, in its magnetic order and averaged over that order's domains. Perturbation theory here doesn't take that functional with spin, so the electronic permittivity is HSE06's, on the same structure. In our tests HSE06's electronic permittivity was 5% below the measured one in MnO, and 7 to 25% below PBEsol+U's in four oxides."], "by_quantity": ["birefringence: HSE06, on the structure from r²SCAN+D3, of the electrons alone, at long wavelengths; in size", "electronic permittivity: HSE06, on the structure from r²SCAN+D3", "refractive index: HSE06, on the structure from r²SCAN+D3, of the electrons alone, at long wavelengths"], "in_general": "Perturbation theory gives the electronic permittivity and, except in most magnets, the Born charges. Where it can't take the ground state's functional, another stands in. Harmonic vibrations give the ions' part. Against measurements, r²SCAN's electronic permittivity was typically 5% off (HSE06's 2%), at worst 31% high or 66% low, and the top frequency 3%. Across 120 crystals, r²SCAN's static permittivity was typically 4% off below 20, and 21% above. Our DFT code gives the electrons' response and force constants. A repeat uses VASP. Our own scripts take slopes where runs give only forces or Berry phases, impose symmetry and sum rules, find the modes, and apply Gonze and Lee's formulas."}, "notes": ["Our DFT code calculated the vibrations at Γ and the Born charges in r²SCAN+D3, from the forces and the Berry phases with atoms moved, for the relaxed crystal, in its magnetic order and averaged over that order's domains. Perturbation theory here doesn't take that functional with spin, so the electronic permittivity is HSE06's, on the same structure. In our tests HSE06's electronic permittivity was 5% below the measured one in MnO, and 7 to 25% below PBEsol+U's in four oxides."], "structure": {"origin_choice": 2, "cell": {"a": 8.403}, "sites": [["Zn", "8a", 0.125, 0.125, 0.125], ["Fe", "16d", 0.5, 0.5, 0.5], ["O", "32e", 0.2602, 0.2602, 0.2602]], "relaxed_in": "r²SCAN+D3", "starting_structure": "a measured one from the Crystallography Open Database"}, "values": {"electronic_permittivity": "4.78 (in HSE06, on the structure from r²SCAN+D3)", "static_permittivity": 19.3, "refractive_index": "2.187 (in HSE06, on the structure from r²SCAN+D3)", "birefringence": "0 (in HSE06, on the structure from r²SCAN+D3)", "lowest_optical_vibration_at_Γ_in_cm⁻¹": "105 (in r²SCAN+D3)", "highest_vibration_at_Γ_without_the_longitudinal_shift_in_cm⁻¹": "657 (in r²SCAN+D3)", "highest_vibration_at_Γ_with_the_longitudinal_shift_in_cm⁻¹": 661}, "notes_on_the_results": {"notes": ["Electronic permittivity ε∞, with the ions held: 4.78. Well below the gap and above the vibrations, the mean gives a refractive index of 2.187.", "Born charges in e, as means over directions: Zn +2.47, Fe +3.83 (principal values +3.11, +3.11 and +5.26), O −2.53.", "Static permittivity, with the ions free and the cell held: 19.3. Of the 14.6 that the ions add to the mean, 10.7 comes from the vibration at 304 cm⁻¹ (kinetic energy 44% O, 41% Fe and 14% Zn) and 3.34 from that at 339 cm⁻¹ (58% Fe and 34% O). The polar vibrations' mean frequency, weighted by what each adds and taken over inverse squares, is 314 cm⁻¹.", "Optical vibrations at Γ, without the longitudinal shift, in cm⁻¹: 105 (×3), 158* (×3), 176 (×3), 198 (×2), 304* (×3), 310 (×3), 339* (×3), 348 (×2), 350 (×3), 399, 435 (×3), 479 (×2), 515* (×3), 563 (×3), 636, 657. Those marked * are infrared-active. The lowest one's kinetic energy is 95% Fe, and the highest one's 100% O. With the field that a long polar wave brings, the highest frequency in any direction is 661 cm⁻¹, and that vibration's kinetic energy is 74% O and 22% Fe.", "For comparison, the crystal was relaxed again and calculated wholly in PBEsol, with a U of 3.5 eV on Fe, without dispersion forces. Its volume there is 1.1% larger. That gives a mean electronic permittivity of 6.46 and a static one of 18.7, with the lowest vibration at 111 cm⁻¹."]}, "run_times": {"this_calculation": ["Our DFT code, r²SCAN+D3 finite-difference Γ-point phonons with their ground state (28 atoms, 72 k-points, spin-polarised): 14 min on 16 vCPUs (Intel Xeon).", "Our DFT code, r²SCAN+D3 single point with Berry-phase polarisation, 12 runs (28 atoms, 245 k-points, spin-polarised): 3.5 to 17 min each on 16 vCPUs, summing to 96 min.", "Our DFT code, HSE06 single point (28 atoms, 36 k-points, spin-polarised): 7.3 min on 16 vCPUs (Intel Xeon).", "Our DFT code, HSE06 DFPT permittivity and Born charges with their ground state (28 atoms, 36 k-points, spin-polarised): 34 min on 32 vCPUs (Intel Xeon).", "Our DFT code, PBEsol+U single point, 2 runs (28 atoms, spin-polarised): 38 s (36 k-points) and 77 s (150 k-points) on 4 vCPUs (AMD EPYC).", "Our DFT code, PBEsol+U relaxation (28 atoms, 36 k-points, spin-polarised, 5 steps): 38 s on 16 vCPUs (AMD EPYC).", "Our DFT code, PBEsol+U single point with band energies, 2 runs (28 atoms, 150 k-points, spin-polarised): 35 s (bands at 14 k-points) and 89 s (bands at 65 k-points) on 16 vCPUs.", "Our DFT code, PBEsol+U DFPT Γ-point phonons, permittivity and Born charges with their ground state (28 atoms, 64 k-points, 64-point k-mesh for the field's response in a reduced basis, spin-polarised): 32 min on 16 vCPUs (AMD EPYC).", "Together these used 58 vCPU-hours."]}}